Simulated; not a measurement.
{"title": "The residual resistivity of Ti (hcp) with O between the sites, 12.0 for each 100 of all its sites", "composition, at.%": {"Ti": 89.3, "O": 10.7}, "the perfect crystal": "Ti (hcp), P6_3/mmc (194)", "series": ["The residual resistivity of Ti (hcp) with O between the sites", "The residual resistivity of Ti (hcp) with defects, about 12 for each 100 of all the crystal's sites", "The residual resistivity of conductors with O between the sites, about 12 for each 100 of all the crystal's sites"], "method": "The Kubo–Greenwood formula, summed by our own script on the levels and velocities of plane-wave PAW DFT in VASP 6.6.1, in r²SCAN, PBEsol and LDA, all on structures that PBEsol relaxed at 520 eV on 2×2×2 k-points. Each method has one self-consistent run on each cell, on 8 other inequivalent k-points, at 400 eV, with a Gaussian smearing of 0.1 eV and the PBE PAW datasets O and Ti_pv. The runs have no spin, and no moments were tried. A periodic cell conducts perfectly by itself, so each one's conductivity, as a mean over directions, was summed with an added scattering rate η of 0.1 to 0.5 eV (a Lorentzian's half width), and fitted to 1/(ρ + aη) + cη. The result is the cells' mean ρ, and the extrapolation is our own. The atoms are at rest, so it leaves out phonons, as well as grain boundaries, surfaces, spin–orbit coupling and localisation beyond the cell.", "structures found by": "Three supercells of different shapes each had 192 Ti sites. In each, 23 O atoms were put at random, but at least 2.45 Å apart, on images of one place. That place is the lowest that the learned potential PET-MAD found for a lone one, by relaxing it from 4 holes and points between neighbours. Each cell was shaken and relaxed on PET-MAD, and PBEsol then relaxed its atoms and its cell. The disorder is frozen in, and wasn't annealed. We didn't calculate whether the crystal would hold so much, or would hold it in this form, so a real film may instead have other defects, clusters or a second phase.", "our tests": "We compared about 680 of our results with about 3 defects for each 100 sites, in PBEsol, with the dilute limit by another method and program, which they needn't match exactly. In hosts with ample carriers, about 530 defects with no spin gave a median of 0.99 times that limit, with four fifths between 0.78 and 1.22 times, and all between 0.3 and 2.5. Another 70 weak scatterers, whose limit is under 5 µΩ·cm, gave 0.8 to 2.3 times, and 34 that were run with spin 0.2 to 1.9. In semimetals and other hosts with few carriers, 46 gave 0.1 to 3.3 times. That leaves out the cases that we call unresolved and ten whose guests lay in another place, and no larger amount was compared. The functionals share these errors, so their spread is no bound on them.", "lab check": "This method narrowly passed its lab check on crystals. r²SCAN (or PBEsol, for three with moments) was off by a factor of 1.32 on average, where our limit for passing is 1.35, against the measured residual resistivities of 21 crystals with 2 to 26% of vacancies or solutes. It gave 0.6 to 1.3 times the measured value, but 3.5 times for one nitride whose perfect crystal is unstable. It put in the right order all ten pairs that differ only in amount, and whose measured values differ by over 20%. None had interstitials or exchanged atoms, and none was of NiAl, TiN, Ru, Mo, Rh or Ir.", "results": {"r²SCAN": {"the residual resistivity, in µΩ·cm": 104, "the same from each cell alone, µΩ·cm": [103, 110, 98.2], "the same from η of 0.2 to 0.6 eV, µΩ·cm": 120, "the same for the perfect crystal, which should give zero, µΩ·cm": 4.4, "states at the Fermi level, per eV and atom": 0.7, "the perfect crystal's states there": 0.77}, "PBEsol": {"the residual resistivity, in µΩ·cm": 107, "the same from each cell alone, µΩ·cm": [104, 115, 102], "the same from η of 0.2 to 0.6 eV, µΩ·cm": 122, "the same for the perfect crystal, which should give zero, µΩ·cm": 6.5, "states at the Fermi level, per eV and atom": 0.83, "the perfect crystal's states there": 0.94}, "LDA": {"the residual resistivity, in µΩ·cm": 106, "the same from each cell alone, µΩ·cm": [102, 114, 101], "the same from η of 0.2 to 0.6 eV, µΩ·cm": 120, "the same for the perfect crystal, which should give zero, µΩ·cm": 6.9, "states at the Fermi level, per eV and atom": 0.86, "the perfect crystal's states there": 0.99}}, "the methods' range, as % of their mean": 3, "the resistivity over the number of defects for each 100 of all the sites, µΩ·cm": {"r²SCAN": 8.7, "PBEsol": 8.9, "LDA": 8.8}, "each element's rough share of the states at the Fermi level within the atoms' spheres, in r²SCAN, %": {"Ti": 100, "O": 0}, "the relaxed cells, in PBEsol": {"density, g/cm³": 4.82, "the perfect crystal's density, g/cm³": 4.75, "swelling over the perfect crystal with as many sites, % by volume (unsure by 0.5 points or more)": 2.5, "a guest's mean number of host atoms within 1.25 times its distance from the second nearest": {"Ti": 6.0}, "the largest principal strain of any cell against the perfect crystal, at equal volumes, % (unsure by up to 2 points)": 0.4, "rms move of the atoms from their sites, Å": 0.04, "shortest and typical distance from an atom of the first element to the nearest of the second, Å": {"O–O": [2.89, 3.2], "O–Ti": [2.02, 2.04], "Ti–Ti": [2.77, 2.83]}}, "the first cell": {"vectors, Å": [[11.682, 0.0, 9.319], [-5.839, -10.082, 9.316], [5.844, -10.09, -9.322]], "atoms, Å": [["O", 10.25, -7.6, 6.99], ["O", 0.02, -10.1, 7.01], ["O", 2.9, -15.12, -2.33], ["O", 8.76, -5.03, 4.64], ["O", 7.27, -7.58, 7.0], ["O", 14.59, -10.05, 0.0], ["O", 5.84, -5.05, 11.65], ["O", 8.74, -10.1, 13.95], ["O", 10.25, -12.59, -0.02], ["O", 4.38, -12.58, -6.97], ["O", 5.85, -10.08, -2.34], ["O", 10.22, -12.65, 9.32], ["O", 8.79, -10.08, -4.67], ["O", 1.46, -12.58, 11.63], ["O", 2.96, -10.11, 4.67], ["O", 7.33, -12.62, 2.33], ["O", 4.37, -12.64, 4.66], ["O", 8.75, -10.11, 6.98], ["O", -1.47, -7.55, 4.65], ["O", 0.01, -5.04, 0.01], ["O", 4.37, -12.62, 0.01], ["O", 1.48, -7.57, 2.32], ["O", -4.37, -12.6, 6.99], ["Ti", 1.44, -15.99, 1.16], ["Ti", 2.92, -16.79, 3.45], ["Ti", -0.02, -13.48, 1.21], ["Ti", 1.45, -14.3, 3.48], ["Ti", 0.01, -13.48, 5.8], ["Ti", 1.45, -14.29, 8.17], ["Ti", -1.44, -10.92, 5.82], ["Ti", -0.01, -11.77, 8.21], ["Ti", -2.92, -8.43, 5.85], ["Ti", -1.45, -9.23, 8.18], ["Ti", 2.92, -18.49, 1.17], ["Ti", 4.39, -19.31, 3.44], ["Ti", 4.39, -16.0, 5.86], ["Ti", 5.85, -16.81, 8.15], ["Ti", 2.9, -13.49, 1.19], ["Ti", 4.36, -14.31, 3.44], ["Ti", 2.93, -13.49, 5.88], ["Ti", 4.4, -14.31, 8.14], ["Ti", 1.45, -10.95, 1.19], ["Ti", 2.93, -11.78, 3.46], ["Ti", 1.48, -10.91, 5.85], ["Ti", 2.96, -11.78, 8.16], ["Ti", 1.5, -10.92, 10.42], ["Ti", 2.92, -11.71, 12.82], ["Ti", 0.03, -8.45, 1.13], ["Ti", 1.52, -9.24, 3.5], ["Ti", -0.01, -8.42, 5.81], ["Ti", 1.46, -9.21, 8.18], ["Ti", 0.02, -8.4, 10.46], ["Ti", 1.46, -9.21, 12.83], ["Ti", -1.51, -5.91, 5.85], ["Ti", 0.02, -6.7, 8.16], ["Ti", 4.41, -16.02, 1.16], ["Ti", 5.84, -16.8, 3.48], ["Ti", 2.9, -13.44, -3.53], ["Ti", 4.34, -14.27, -1.18], ["Ti", 7.29, -15.99, 5.83], ["Ti", 8.76, -16.78, 8.12], ["Ti", 5.85, -13.44, 1.17], ["Ti", 7.33, -14.32, 3.52], ["Ti", 5.84, -13.47, 5.86], ["Ti", 7.29, -14.31, 8.14], ["Ti", 5.86, -13.47, 10.48], ["Ti", 7.29, -14.29, 12.82], ["Ti", 4.37, -10.91, -3.53], ["Ti", 5.82, -11.74, -1.16], ["Ti", 4.37, -10.94, 1.2], ["Ti", 5.86, -11.83, 3.49], ["Ti", 4.4, -10.95, 5.88], ["Ti", 5.86, -11.8, 8.18], ["Ti", 4.41, -10.93, 10.46], ["Ti", 5.79, -11.77, 12.81], ["Ti", 2.9, -8.41, -3.52], ["Ti", 4.4, -9.22, -1.16], ["Ti", 2.95, -8.4, 1.14], ["Ti", 4.4, -9.25, 3.46], ["Ti", 2.98, -8.41, 5.85], ["Ti", 4.36, -9.25, 8.19], ["Ti", 2.92, -8.4, 10.48], ["Ti", 4.38, -9.23, 12.82], ["Ti", 8.78, -18.5, 5.83], ["Ti", 10.21, -19.3, 8.13], ["Ti", 1.45, -5.91, 1.16], ["Ti", 2.93, -6.7, 3.52], ["Ti", 1.48, -5.88, 5.81], ["Ti", 2.92, -6.71, 8.16], ["Ti", 7.31, -16.0, 1.14], ["Ti", 8.73, -16.82, 3.52], ["Ti", -0.04, -3.37, 1.18], ["Ti", 1.51, -4.18, 3.5], ["Ti", 5.89, -13.48, -3.51], ["Ti", 7.31, -14.31, -1.18], ["Ti", 10.21, -16.01, 10.52], ["Ti", 0.01, -16.78, 3.48], ["Ti", 8.74, -13.5, 5.82], ["Ti", 10.23, -14.31, 8.11], ["Ti", 8.76, -13.5, 10.51], ["Ti", -1.47, -14.29, 3.48], ["Ti", 7.31, -10.92, 1.12], ["Ti", 8.78, -11.79, 3.53], ["Ti", 7.3, -10.94, 5.76], ["Ti", 8.79, -11.77, 8.16], ["Ti", 7.27, -10.97, 10.51], ["Ti", 8.76, -11.78, 12.76], ["Ti", 7.33, -10.95, 15.13], ["Ti", -2.93, -11.74, 8.18], ["Ti", 5.82, -8.39, -3.53], ["Ti", 7.31, -9.21, -1.16], ["Ti", 5.88, -8.39, 1.13], ["Ti", 7.3, -9.22, 3.51], ["Ti", 5.83, -8.4, 5.78], ["Ti", 7.28, -9.27, 8.21], ["Ti", 5.81, -8.42, 10.46], ["Ti", 7.27, -9.25, 12.75], ["Ti", 5.83, -8.41, 15.17], ["Ti", -4.4, -9.21, 8.17], ["Ti", 4.41, -5.89, -3.51], ["Ti", 5.86, -6.7, -1.15], ["Ti", 4.4, -5.88, 1.13], ["Ti", 5.81, -6.71, 3.48], ["Ti", 4.37, -5.87, 5.8], ["Ti", 5.82, -6.74, 8.21], ["Ti", 4.36, -5.89, 10.47], ["Ti", 5.82, -6.73, 12.85], ["Ti", 10.21, -16.01, 5.81], ["Ti", 11.65, -16.81, 8.17], ["Ti", -2.91, -13.48, 5.81], ["Ti", 4.4, -4.21, -1.15], ["Ti", 2.97, -3.37, 1.17], ["Ti", 4.38, -4.2, 3.51], ["Ti", 2.92, -3.38, 5.85], ["Ti", 4.38, -4.21, 8.13], ["Ti", 8.77, -13.41, 1.13], ["Ti", 10.23, -14.3, 3.54], ["Ti", 1.47, -0.84, 1.15], ["Ti", 2.93, -1.67, 3.46], ["Ti", 7.31, -10.87, -3.51], ["Ti", 8.78, -11.76, -1.22], ["Ti", 0.01, -18.49, 1.19], ["Ti", 7.32, -9.23, -5.85], ["Ti", 11.66, -13.43, 5.8], ["Ti", 1.43, -14.29, -1.16], ["Ti", 10.24, -10.91, 1.18], ["Ti", 11.7, -11.74, 3.5], ["Ti", 10.22, -10.94, 5.77], ["Ti", 11.69, -11.79, 8.14], ["Ti", 10.22, -10.97, 10.51], ["Ti", 0.02, -11.77, 3.48], ["Ti", 8.79, -8.38, -3.48], ["Ti", 10.25, -9.2, -1.2], ["Ti", 8.79, -8.42, 1.15], ["Ti", 10.23, -9.24, 3.5], ["Ti", 8.76, -8.42, 5.81], ["Ti", 10.23, -9.27, 8.2], ["Ti", 8.75, -8.41, 10.48], ["Ti", -1.5, -9.24, 3.46], ["Ti", 1.47, -15.98, 5.83], ["Ti", 8.77, -6.69, -1.16], ["Ti", 7.3, -5.9, 1.16], ["Ti", 8.77, -6.73, 3.45], ["Ti", 7.32, -5.9, 5.79], ["Ti", 8.75, -6.74, 8.18], ["Ti", 7.28, -5.87, 10.43], ["Ti", 8.74, -6.71, 12.79], ["Ti", 13.12, -15.97, 5.79], ["Ti", 2.89, -16.81, -1.13], ["Ti", 5.85, -3.38, 1.13], ["Ti", 7.33, -4.17, 3.48], ["Ti", 5.82, -3.36, 5.83], ["Ti", 7.31, -4.19, 8.13], ["Ti", 11.66, -13.46, 1.16], ["Ti", 13.13, -14.29, 3.54], ["Ti", -1.47, -10.92, 10.47], ["Ti", 5.84, -1.66, 3.5], ["Ti", 10.24, -10.9, -3.47], ["Ti", 11.69, -11.77, -1.23], ["Ti", 13.14, -10.91, 5.82], ["Ti", 2.92, -11.74, -1.18], ["Ti", 11.66, -8.39, 1.19], ["Ti", 13.15, -9.23, 3.48], ["Ti", 11.69, -8.41, 5.75], ["Ti", 1.49, -9.25, -1.13], ["Ti", 10.25, -5.9, 1.17], ["Ti", 11.72, -6.71, 3.49], ["Ti", 10.2, -5.9, 5.81], ["Ti", 11.66, -6.71, 8.16], ["Ti", 10.21, -5.87, 10.51], ["Ti", 0.0, -6.75, 3.48], ["Ti", 2.94, -13.44, 10.46], ["Ti", 10.23, -4.2, 3.45], ["Ti", 8.76, -3.35, 5.83], ["Ti", 10.22, -4.2, 8.13], ["Ti", 8.76, -3.35, 10.47], ["Ti", -1.45, -4.17, 3.54], ["Ti", 7.3, -0.83, 5.81], ["Ti", 8.76, -1.65, 8.12], ["Ti", 13.13, -10.9, 1.19], ["Ti", 14.59, -11.76, 3.53], ["Ti", 5.87, -18.47, 5.82], ["Ti", 13.14, -9.22, -1.21], ["Ti", 14.59, -8.38, 1.2], ["Ti", 4.38, -9.19, -5.82], ["Ti", 7.31, -15.98, 10.5], ["Ti", 14.61, -6.7, 3.51], ["Ti", 13.18, -5.89, 5.82], ["Ti", 2.96, -6.72, -1.17], ["Ti", 11.69, -3.38, 5.82], ["Ti", 1.44, -4.16, -1.14], ["Ti", 4.39, -10.91, 15.13], ["Ti", 11.69, -1.64, 8.19], ["Ti", 16.02, -10.92, 1.17], ["Ti", 5.85, -11.75, -5.78]]}, "run_times": ["relaxations with the learned potential PET-MAD, and not DFT, 5 runs (57 to 215 atoms): 26 to 42 s each on 4 vCPUs (AMD EPYC, Intel Xeon).", "PBEsol relaxation, in VASP, 8 runs (192 to 215 atoms): 884 to 9,010 s each on 32 vCPUs (AMD EPYC).", "r²SCAN single point with optical matrix elements, in VASP, 6 runs (192 to 215 atoms): 3,721 to 7,526 s each on 32 vCPUs (AMD EPYC, Intel Xeon).", "PBEsol single point with optical matrix elements, in VASP, 6 runs (192 to 215 atoms): 2,459 to 6,673 s each on 32 vCPUs (AMD EPYC, Intel Xeon).", "LDA single point with optical matrix elements, in VASP, 6 runs (192 to 215 atoms): 2,189 to 6,275 s each on 32 vCPUs (AMD EPYC, Intel Xeon)."]}